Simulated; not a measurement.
{"formula": "K2Ge3As3", "space_group": "Pnnm", "property": "electric field gradients and quadrupole couplings", "method": {"name": "r²SCAN+rVV10", "program": "dft", "known_error": "In our tests on 74 crystals, 83 quadrupole couplings of various elements lay typically 10% from the measured ones, and within 25% four times in five, though small ones can be far off."}, "notes": ["The gradients are for atoms at rest. Vzz is the tensor's principal value of largest size. A coupling is the size of eQVzz/h, for the isotope's tabulated quadrupole moment Q (Stone, IAEA, INDC(NDS)-0833, 2021). A site's number counts its element's sites in the structure's order.", "The remaining notes are on the crystal's structure and ground state.", "The gap in r²SCAN+rVV10 is typically 20 to 30% too narrow, by our tests."], "caution": "Some of these results are doubtful; see the notes after them.", "structure": {"cell": {"a": 13.961, "b": 16.365, "c": 3.786}, "sites": [["K", "4g", 0.0933, 0.098, 0], ["K", "4g", 0.375, 0.2172, 0], ["Ge", "4g", 0.0796, 0.4686, 0], ["Ge", "4g", 0.2157, 0.8994, 0], ["Ge", "4g", 0.3236, 0.7764, 0], ["As", "4g", 0.0711, 0.3176, 0], ["As", "4g", 0.3268, 0.0179, 0], ["As", "4g", 0.3906, 0.4193, 0]], "relaxed_in": "r²SCAN+rVV10", "starting_structure": "a measured one from the Crystallography Open Database"}, "values": {"sites": {"K1": {"Vzz_1e21_V_per_m2": -0.7, "asymmetry": 0.99, "isotope": "39K", "quadrupole_coupling_size_MHz": 1.03, "highest_NQR_line_MHz": 0.591}, "K2": {"Vzz_1e21_V_per_m2": 2.22, "asymmetry": 0.71, "isotope": "39K", "quadrupole_coupling_size_MHz": 3.23, "highest_NQR_line_MHz": 1.75}, "Ge1": {"Vzz_1e21_V_per_m2": -3.43, "asymmetry": 0.25, "isotope": "73Ge", "quadrupole_coupling_size_MHz": 16.2, "highest_NQR_line_MHz": 2.69}, "Ge2": {"Vzz_1e21_V_per_m2": 6.25, "asymmetry": 0.64, "isotope": "73Ge", "quadrupole_coupling_size_MHz": 29.6, "highest_NQR_line_MHz": 4.77}, "Ge3": {"Vzz_1e21_V_per_m2": -10.8, "asymmetry": 0.3, "isotope": "73Ge", "quadrupole_coupling_size_MHz": 51.3, "highest_NQR_line_MHz": 8.49}, "As1": {"Vzz_1e21_V_per_m2": -14.4, "asymmetry": 0.79, "Vzz_axis": "at 72° to its shortest bond (to Ge)", "isotope": "75As", "quadrupole_coupling_size_MHz": 108, "highest_NQR_line_MHz": 59.4}, "As2": {"Vzz_1e21_V_per_m2": -10.3, "asymmetry": 0.68, "Vzz_axis": "at 66° to its shortest bond (to Ge)", "isotope": "75As", "quadrupole_coupling_size_MHz": 77.2, "highest_NQR_line_MHz": 41.5}, "As3": {"Vzz_1e21_V_per_m2": -23.6, "asymmetry": 0.5, "Vzz_axis": "at 90° to its shortest bond (to Ge)", "isotope": "75As", "quadrupole_coupling_size_MHz": 177, "highest_NQR_line_MHz": 92.2}}}, "ground_state": {"method": "r²SCAN+rVV10", "program": "dft", "energy_above_hull_meV_per_atom": 0, "magnetic_order": "none"}, "notes_on_the_results": {"notes": ["By Löwdin's projections, As1's p orbital along the axis of Vzz holds 1.43 electrons, and the two across it 1.11 each on average; As2's p orbital along the axis of Vzz holds 1.38 electrons, and the two across it 1.11 each on average; As3's p orbital along the axis of Vzz holds 1.68 electrons, and the two across it 1.15 each on average. These counts move charge from anions to cations, so they compare only between sites with like neighbours, and to about 0.03 electron. In our tests such counts followed large changes of a gradient, but not always those of about 10%.", "Where the asymmetry is near 1, Vzz's sign and axis say little."]}, "run_times": {"this_property": ["r²SCAN+rVV10 single point with electric field gradients (32 atoms, 60 k-points): 32 s on 16 vCPUs (AMD EPYC).", "r²SCAN+rVV10 single point (32 atoms, 60 k-points): 65 s on 16 vCPUs (Intel Xeon).", "Together these used 26 vCPU-minutes."]}}